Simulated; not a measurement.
{"formula": "ZnIn2Se3S", "space_group": "P1", "property": "phonon spectrum", "method": {"name": "harmonic phonons by finite displacements in r²SCAN+rVV10", "program": "The DFT code for the forces and phonopy 4.13 for the dynamical matrices, with our own scripts for the force constants, their interpolation and the sums", "known_error": "In our tests of r²SCAN on insulators without moments, the highest optical frequency at Γ, without any longitudinal shift, was typically 1.3% from the measured one (91 crystals) and the entropy at 298 K 1.2% (62), with nine in ten within about 6 and 4%, but one soft polar mode was 30% too low. Those tests had phonopy's usual interpolation, and not this one, which hasn't been tested against measurement. It's least sure for the softest sound waves, which it can make too stiff or too soft, and so for the displacements, above all in layers, chains or molecules."}, "notes": ["The force constants are from frozen waves at 8 distinct wavevectors, on a superlattice that is at least 11 Å across.", "The LO–TO splitting is from Born charges and ε∞ found by perturbation theory with r²SCAN.", "The optical frequencies at Γ are without the shift of the longitudinal modes.", "The sums over the modes are given whether or not the crystal survives to each temperature, and leave out anharmonicity and thermal expansion.", "An instability between the calculated wavevectors could be missed, as could a weak one to a uniform strain.", "The Debye temperature is that of a Debye spectrum with the same mean frequency, and can lie far from the usual one, which rests on the sound waves.", "Wavevectors q are in the reciprocal axes of the conventional cell.", "The remaining notes are on the crystal's structure and ground state.", "The gap in r²SCAN+rVV10 is typically 20 to 30% too narrow, by our tests."], "structure": {"cell": {"a": 5.64, "b": 5.649, "c": 6.952, "alpha": 66.15, "beta": 66.18, "gamma": 89.61}, "sites": [["Zn", "1a", 0, 0, 0], ["In", "1a", 0.5071, 0.4895, 0.0034], ["In", "1a", 0.756, 0.2444, 0.5091], ["Se", "1a", 0.1366, 0.0735, 0.2685], ["Se", "1a", 0.3513, 0.8616, 0.7384], ["Se", "1a", 0.6067, 0.6475, 0.2692], ["S", "1a", 0.9011, 0.3707, 0.7541]], "relaxed_in": "r²SCAN+rVV10", "starting_structure": "a calculated one from the Open Quantum Materials Database"}, "values": {"has_imaginary_modes": false, "highest_frequency_cm-1": 327, "optical_frequencies_at_gamma_cm-1": [69, 71, 79, 87, 94, 107, 152, 186, 188, 198, 201, 205, 206, 212, 218, 238, 298, 306], "highest_longitudinal_frequency_at_gamma_cm-1": 327, "frequencies_at_zone_boundary_cm-1": {"q = (1/2, 1/2, 1/2)": [33, 45, 52, 55, 63, 68, 79, 93, 120, 168, 181, 186, 192, 202, 206, 209, 216, 222, 246, 298, 308], "q = (1/2, 1/2, 0)": [35, 46, 50, 50, 59, 75, 77, 103, 110, 163, 183, 187, 197, 206, 207, 211, 215, 216, 239, 303, 309], "q = (1/2, 0, 1/2)": [39, 55, 68, 68, 76, 79, 84, 93, 103, 150, 172, 190, 196, 199, 204, 211, 218, 226, 243, 307, 313], "q = (0, 1/2, 1/2)": [40, 55, 67, 70, 77, 78, 84, 91, 103, 153, 166, 192, 195, 201, 203, 210, 216, 228, 245, 301, 319], "q = (1/2, 0, 0)": [42, 54, 66, 68, 75, 79, 86, 93, 102, 154, 168, 183, 197, 205, 205, 214, 220, 225, 242, 305, 311], "q = (0, 1/2, 0)": [42, 54, 64, 66, 75, 79, 89, 92, 102, 156, 165, 184, 200, 202, 206, 214, 218, 226, 244, 303, 312], "q = (0, 0, 1/2)": [49, 51, 55, 58, 67, 78, 80, 85, 95, 150, 185, 189, 197, 203, 208, 214, 218, 224, 248, 298, 318]}, "dispersion_cm-1": {"(ζ, 0, 0)": {"ζ = 0": [0, 0, 0, 69, 71, 79, 87, 94, 109, 152, 187, 191, 198, 201, 206, 210, 218, 229, 242, 303, 311], "ζ = 1/8*": [15, 21, 27, 71, 72, 78, 85, 93, 108, 152, 186, 189, 197, 202, 207, 212, 218, 229, 242, 303, 311], "ζ = 1/4*": [29, 39, 49, 68, 75, 79, 83, 93, 106, 152, 180, 187, 197, 203, 206, 214, 218, 227, 241, 304, 311], "ζ = 3/8*": [38, 50, 61, 69, 73, 80, 84, 93, 104, 153, 172, 184, 197, 204, 206, 215, 220, 226, 242, 305, 311], "ζ = 1/2": [42, 54, 66, 68, 75, 79, 86, 93, 102, 154, 168, 183, 197, 205, 205, 214, 220, 225, 242, 305, 311]}, "(0, ζ, 0)": {"ζ = 0": [0, 0, 0, 69, 71, 79, 87, 94, 110, 152, 187, 190, 198, 203, 206, 208, 218, 230, 245, 302, 310], "ζ = 1/8*": [15, 21, 27, 71, 72, 78, 86, 93, 109, 152, 184, 192, 195, 204, 207, 209, 218, 229, 245, 302, 310], "ζ = 1/4*": [29, 39, 49, 67, 75, 79, 84, 92, 106, 152, 178, 189, 196, 203, 207, 212, 219, 227, 244, 303, 311], "ζ = 3/8*": [39, 51, 59, 70, 73, 79, 86, 92, 103, 153, 170, 186, 198, 202, 206, 214, 218, 227, 244, 303, 312], "ζ = 1/2": [42, 54, 64, 66, 75, 79, 89, 92, 102, 156, 165, 184, 200, 202, 206, 214, 218, 226, 244, 303, 312]}, "(0, 0, ζ)": {"ζ = 0": [0, 0, 0, 69, 71, 79, 87, 94, 114, 152, 186, 188, 198, 201, 205, 211, 217, 226, 243, 299, 320], "ζ = 1/8*": [16, 16, 24, 69, 71, 78, 85, 93, 112, 153, 186, 189, 195, 202, 207, 211, 217, 225, 244, 299, 319], "ζ = 1/4*": [30, 30, 47, 66, 68, 75, 82, 90, 106, 152, 187, 189, 194, 203, 209, 212, 217, 224, 246, 299, 319], "ζ = 3/8*": [42, 43, 61, 62, 66, 71, 80, 87, 99, 151, 186, 189, 196, 203, 209, 213, 218, 224, 248, 298, 318], "ζ = 1/2": [49, 51, 55, 58, 67, 78, 80, 85, 95, 150, 185, 189, 197, 203, 208, 214, 218, 224, 248, 298, 318]}}, "density_of_states": {"bin_width_cm-1": 20, "percent_of_modes": [0, 3, 10, 15, 9, 4, 0, 4, 5, 11, 19, 5, 4, 0, 1, 9, 0]}, "mean_frequency_cm-1": 156, "mean_frequency_by_element_cm-1": {"Zn": 143, "In": 126, "Se": 149, "S": 247}, "debye_temperature_of_the_mean_frequency_K": 299, "widest_gap_cm-1": 48, "branch_groups": [{"branches": 9, "range_cm-1": [0, 122], "kinetic_energy_percent": {"In": 41, "Se": 38, "Zn": 16}}, {"branches": 9, "range_cm-1": [150, 231], "kinetic_energy_percent": {"Se": 60, "In": 21, "Zn": 15}}, {"branches": 1, "range_cm-1": [238, 250], "kinetic_energy_percent": {"S": 47, "In": 21, "Zn": 20, "Se": 13}}, {"branches": 2, "range_cm-1": [298, 327], "kinetic_energy_percent": {"S": 85, "In": 10}}], "zero_point_energy_meV_per_atom": 29.0, "vibrational_free_energy_meV_per_atom": {"50 K": 28, "100 K": 23, "200 K": 0, "298 K": -33, "600 K": -179, "1000 K": -432}, "vibrational_entropy_J_per_K_mol_atoms": {"50 K": 5.8, "100 K": 14.5, "200 K": 28.1, "298 K": 37.2, "600 K": 54.1, "1000 K": 66.8}, "isochoric_heat_capacity_J_per_K_mol_atoms": {"50 K": 9.0, "100 K": 16.5, "200 K": 22.0, "298 K": 23.5, "600 K": 24.6, "1000 K": 24.8}, "isochoric_specific_heat_at_298_K_J_per_g_K": 0.292, "mean_on_site_force_constant_N_per_m": {"Zn": 98, "In": 149, "Se": 124, "S": 129}, "rms_displacement_along_one_axis_at_298_K_Å": {"Zn": 0.121, "In": 0.115, "Se": 0.111, "S": 0.113}, "rms_displacement_along_one_axis_at_0_K_Å": {"Zn": 0.05, "In": 0.042, "Se": 0.045, "S": 0.054}, "rms_displacement_by_axis_at_298_K_Å": {"Zn": {"a": 0.119, "b": 0.12, "c": 0.121}, "In": {"a": 0.117, "b": 0.116, "c": 0.112}, "Se": {"a": 0.111, "b": 0.11, "c": 0.11}, "S": {"a": 0.111, "b": 0.114, "c": 0.111}}}, "ground_state": {"method": "r²SCAN+rVV10", "program": "dft", "energy_above_hull_meV_per_atom": 10, "magnetic_order": "none"}, "notes_on_the_results": {"notes": ["For the interpolation, each force constant, apart from the dipoles' part, which is summed by Ewald's method, is shared among its pair's periodic images, with weights that fall as the seventh power of their distance, and the shares are then adjusted to meet Born and Huang's conditions of rotational invariance and zero stress. That leaves the modes at the superlattice's own wavevectors as they were calculated.", "The zone's boundary is listed only where a wave doubles the cell. The softest mode there has 49% of its kinetic energy on In and 40% on Se. In moves furthest.", "The dispersion's lines are in the reciprocal axes of the conventional cell, and run from Γ up to the wave that doubles the primitive cell. A point with * is interpolated, which is least sure for the lowest branches, and can make a real mode imaginary, or an imaginary one real. At ζ = 0 the longitudinal modes have their shift for that direction."]}, "run_times": {"this_property": ["r²SCAN+rVV10 single point, 190 runs: from 8 s (7 atoms, 192 k-points) to 23 s (14 atoms, 96 k-points) on 16 vCPUs (AMD EPYC), summing to 52 min.", "r²SCAN DFPT permittivity and Born charges with their ground state (7 atoms, 96 k-points, 294-point k-mesh for the density and further k-points of its own for the field's response): 84 s on 16 vCPUs (AMD EPYC).", "phonopy, phonon spectrum and thermal properties from given force constants (7 atoms): 4 s on 4 vCPUs (AMD EPYC).", "phonopy, phonon spectrum and thermal properties from given force constants (7 atoms): 13 s on 1 vCPU (Intel Xeon).", "phonopy, phonon density of states from given force constants (7 atoms): 5 s on 1 vCPU (Intel Xeon).", "phonopy, phonon dispersion from given force constants (7 atoms): 1 s on 1 vCPU (Intel Xeon).", "Together these used 14 vCPU-hours."]}}